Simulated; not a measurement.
{"material": "amorphous Y₂O₃", "defect": "H in place of O", "method": "These results are calculated by density functional theory, in the hybrid HSE06 unless a key names another functional. The film is modelled by 6 periodic cells, with no surface, which were chosen from 12 for a low energy and a wide gap. First the learned potential PET-MAD-S 1.6 quenched them from the melt at about 600 K/ps, with springs to keep hot anions from pairing. r²SCAN then aged each by keeping whichever of over 100 local disturbances lowered it, and r²SCAN+rVV10 relaxed it to zero stress. Plain r²SCAN then relaxed its atoms once more. Each site is a random O atom of a cell. The film only relaxes about the defect, and isn't melted or annealed with it, so an impurity that was there during growth may be bonded otherwise. Our plane-wave PAW DFT code relaxed each charge at fixed volume and spin, first in r²SCAN (500 eV) from distorted starts and from the neighbouring charges' structures, and then in HSE06 (450 eV) from the best of those, at the k-point (¼, ¼, ¼), with Γ too for the band edges. Spin–orbit coupling and zero-point motion are left out. Charged cells have Kumagai and Oba's correction, and vertical levels that of Gake et al., both in our own code, with the film's dielectric constants from perturbation theory in r²SCAN, at Γ in one to three of its cells.", "known_error": "In our tests, mostly on vacancies, H and main-group guests in oxides and nitrides, a site's thermodynamic level in HSE06 moved by 0.05 eV in VASP at the same structures (root mean square), by 0.2 in a cell four times as large, and by 0.2 with 60% more starts, which moved a mean of six sites by 0.1. Most hardly moved, and a few by 1 eV or more. Those starts moved HSE06's vertical levels by 0.4 eV, and formation energies in both HSE06 and r²SCAN by 0.2, apart from two sites in Si₃N₄. Where we compared them, HSE06's gaps of such cells lay from about 1.5 eV under measured ones (SiO₂ and AlN) to about 1 over (Nb₂O₅), so whether a level near an edge is in a real film's gap isn't settled.", "check_against_measurements": "In HSE06, eleven vertical levels in amorphous oxides were 0.9 eV from measured absorption, photoemission and detrapping energies (root mean square), which misses our bar of 0.6, though an absorption also has the attraction that these leave out. The error in a change was 1.2 eV, against 2.1 for predicting none. HSE06's thermodynamic levels in two silicate glasses failed against redox potentials in melts: under 80% of pairs were in order, and changes were worse than predicting none. A melt compensates each charge and these cells don't, and the errors follow the defect's charge, by about 1 eV for each unit.", "definitions": "A level is the Fermi level at which two relaxed charges are equal in energy, whatever barrier lies between them. A vertical level keeps the atoms of its first charge, and has no attraction between electron and hole. Each method's edges are its own highest filled and lowest empty levels of the same cell with nothing added. They can be tail states, and they and the film's own traps can lie on the miscoordinated atoms that a fast quench leaves. U is the level at which a charge gains an electron less that at which it loses one. It is given only at sites where every carrier is on or beside the defect, so its mean needn't be the difference of the mean levels. A carrier counts as spread if under about half of it lies in a sphere of 15 atoms' volume. So small a cell can't hold a shallow, hydrogen-like state. A state with no unpaired electron is spin-restricted. Each method has its own state of each charge, which is the lowest that it found, except that one with a spread carrier has to be 0.7 eV lower to count, and one with a carrier trapped elsewhere 0.5 eV. Charges that weren't tried can be lower, as the film itself can trap further carriers. A bond is any contact within 0.45 Å of the covalent radii's sum that no third atom bridges at over 80°. Formation energies have the Fermi level at the method's own valence edge, and exchange atoms with H₂ molecules and O₂ molecules. They leave out what the glass itself gained, where undoing the defect shows a gain. An atom's spin or share is that in its Voronoi cell.", "charges_tried": ["+1", "0", "−1"], "site": "6 of 6", "place_angstrom": [4.02, 2.17, 5.59], "bonds_of_the_O_that_was_there_in_r2scan": "Y at 2.20, Y at 2.25, Y at 2.33, Y at 2.57, Y at 2.65 Å", "the_host_cells_atoms_by_number_of_bonds_in_r2scan": {"O": {"3": 6, "4": 49, "5": 8}, "Y": {"5": 8, "6": 24, "7": 10}}, "structure_before_relaxing_made_from_the_r2scan_host": {"lattice_angstrom": [[11.605, -0.215, 0.183], [-0.215, 11.305, 0.391], [0.176, 0.379, 11.772]], "positions_angstrom": {"O1": [-0.41, 0.93, 12.12], "O2": [6.47, 3.55, 2.12], "O3": [4.42, 1.13, 8.62], "O4": [11.68, 0.71, 3.46], "O5": [8.88, 2.9, -0.3], "O6": [1.23, 11.81, 10.19], "O7": [3.0, 3.74, 3.3], "O8": [2.15, 9.4, 5.01], "O9": [9.16, 2.16, 5.66], "O10": [8.47, 10.74, 4.76], "O11": [7.64, 7.24, 1.96], "O12": [4.98, 7.55, 0.39], "O13": [8.04, 4.28, 8.83], "O14": [4.86, 3.92, 7.53], "O15": [8.66, 6.51, 5.47], "O16": [3.49, 5.86, 12.77], "O17": [0.85, 2.41, 6.83], "O18": [4.83, 4.09, 11.11], "O19": [11.3, 9.47, 8.98], "O20": [5.01, 6.1, 3.46], "O21": [5.11, 1.3, 1.24], "O22": [7.23, 9.46, 10.69], "O23": [4.6, -0.33, 10.94], "O24": [2.34, 4.78, 6.67], "O25": [6.36, 1.34, 4.34], "O26": [8.98, 1.95, 2.37], "O27": [11.36, -3.45, 5.2], "O28": [9.47, 0.13, 8.79], "O29": [1.27, 5.85, 9.19], "O30": [10.18, 9.02, 3.08], "O31": [7.47, 10.83, 1.96], "O32": [4.38, 6.94, 6.11], "O33": [2.37, 1.24, 0.44], "O34": [9.74, 6.92, 9.36], "O35": [5.02, 9.41, 8.68], "O36": [10.98, -0.19, 6.25], "O37": [11.0, 2.53, 9.35], "O38": [3.23, 0.76, 3.18], "O39": [2.44, 7.26, 3.02], "O40": [6.64, 6.77, 8.23], "O41": [6.85, 1.7, 10.5], "O42": [1.17, 6.44, 0.11], "O43": [11.4, 6.46, 3.01], "O44": [8.24, 9.14, 7.31], "O45": [4.13, 6.34, 9.62], "O46": [10.5, 8.8, 11.59], "O47": [11.62, 3.65, 3.72], "O48": [10.12, 5.8, 12.34], "O49": [1.66, 9.56, 1.69], "O50": [8.98, 4.79, 3.36], "O51": [2.45, 3.23, 9.67], "O52": [2.2, -0.04, 7.03], "O53": [4.93, 9.97, 5.59], "O54": [4.92, 9.47, 2.63], "O55": [7.24, 1.13, 7.72], "O56": [1.97, 8.42, 8.15], "O57": [10.48, 4.89, 6.88], "O58": [6.31, 4.12, 5.04], "O59": [6.84, 8.33, 4.67], "O60": [0.95, 3.95, 12.55], "O61": [1.82, 8.77, -0.97], "O62": [6.85, 6.02, 11.0], "Y63": [6.01, 2.39, 6.48], "Y64": [12.11, 10.28, 11.99], "Y65": [0.63, 9.45, 6.77], "Y66": [9.24, 9.2, 9.6], "Y67": [9.89, -0.1, 2.38], "Y68": [11.25, 1.9, 5.21], "Y69": [2.97, 6.59, 7.81], "Y70": [7.95, 2.93, 3.99], "Y71": [4.27, 2.02, 10.8], "Y72": [4.12, 8.07, 4.18], "Y73": [10.21, 3.65, 1.7], "Y74": [6.04, 11.23, 9.72], "Y75": [6.54, 8.94, 1.12], "Y76": [1.57, 5.32, 2.31], "Y77": [12.02, 4.1, 8.07], "Y78": [7.13, 6.16, 3.88], "Y79": [2.92, 10.37, 9.27], "Y80": [4.12, 4.8, 5.22], "Y81": [8.73, 6.05, 7.61], "Y82": [3.48, 10.9, 1.71], "Y83": [4.79, 2.4, 3.14], "Y84": [0.05, 0.7, 8.11], "Y85": [0.46, 7.74, 9.99], "Y86": [3.21, 11.25, 5.59], "Y87": [0.73, 8.62, 3.51], "Y88": [3.0, 2.51, 7.56], "Y89": [2.8, 7.74, 0.74], "Y90": [7.24, 1.73, 0.84], "Y91": [6.44, 10.56, 4.01], "Y92": [8.85, 5.36, 10.76], "Y93": [1.61, 2.08, 2.36], "Y94": [0.57, 1.98, -0.86], "Y95": [9.12, 8.68, 5.16], "Y96": [5.59, 5.66, 12.82], "Y97": [9.82, 7.26, 1.63], "Y98": [5.84, 4.81, 9.26], "Y99": [2.65, 5.15, 10.88], "Y100": [10.55, 5.49, 4.78], "Y101": [6.04, 8.44, 6.84], "Y102": [8.75, 2.23, 9.43], "Y103": [8.59, 11.41, 6.92], "Y104": [5.78, 7.83, 10.08], "H105": [4.02, 2.17, 5.59]}}, "gap_in_hse06_ev": 5.1, "gap_in_r2scan_ev": 4.08, "levels": [{"charges": "+1/0", "above_valence_edge_in_hse06_ev": 4.33, "below_conduction_edge_in_hse06_ev": 0.77, "above_valence_edge_in_r2scan_ev": 3.53, "notes_on_hse06": ["Here the spin changes on the atoms beside the H, and hardly on the H itself."]}, {"charges": "0/−1", "above_valence_edge_in_hse06_ev": 4.56, "below_conduction_edge_in_hse06_ev": 0.54, "above_valence_edge_in_r2scan_ev": 3.84, "notes_on_hse06": ["Here the spin changes on the atoms beside the H, and hardly on the H itself."]}], "vertical_levels": [{"from_charge": "+1", "to_charge": "0", "above_valence_edge_in_hse06_ev": 5.32, "below_conduction_edge_in_hse06_ev": -0.22, "notes_on_hse06": ["Here it lies within the conduction band."]}, {"from_charge": "0", "to_charge": "+1", "above_valence_edge_in_hse06_ev": 3.08, "below_conduction_edge_in_hse06_ev": 2.02}, {"from_charge": "0", "to_charge": "−1", "above_valence_edge_in_hse06_ev": 5.48, "below_conduction_edge_in_hse06_ev": -0.38, "notes_on_hse06": ["Here it lies within the conduction band."]}, {"from_charge": "−1", "to_charge": "0", "above_valence_edge_in_hse06_ev": 3.49, "below_conduction_edge_in_hse06_ev": 1.62}], "u_by_charge_in_hse06_ev": {"0": 0.23}, "states_in_hse06": [{"charge": "+1", "unpaired_electrons": 0, "lowest_of_the_charges_tried_at_fermi_levels": "below 4.33 eV", "formation_energy_in_hse06_ev": 1.46, "formation_energy_in_r2scan_ev": 2.47, "correction_included_in_hse06_ev": 0.06, "bonds_of_the_added_H": "Y at 2.21, Y at 2.29, Y at 2.38 Å", "unpaired_electrons_tried_in_either_method": [0], "starts": {"HSE06": 1, "r²SCAN": 8}, "largest_force_ev_per_angstrom": 0.031, "relaxed_positions_of_atoms_that_moved_over_0.15_angstrom": {"O25": [6.23, 1.31, 4.4], "O58": [6.19, 3.98, 5.0]}}, {"charge": "0", "unpaired_electrons": 1, "carriers": "on or beside the defect", "lowest_of_the_charges_tried_at_fermi_levels": "above 4.33 eV and below 4.56 eV", "formation_energy_in_hse06_ev": 5.79, "formation_energy_in_r2scan_ev": 5.99, "bonds_of_the_added_H": "Y at 2.28, Y at 2.40, Y at 2.43, Y at 2.52, Y at 2.57 Å", "atoms_with_most_spin": [{"atom": "Y63", "spin": 0.28, "from_the_added_atom_angstrom": 2.3, "bonds": "O at 2.14, O at 2.15, H at 2.28, O at 2.31, O at 2.31 Å"}, {"atom": "Y86", "spin": 0.15, "from_the_added_atom_angstrom": 2.6, "bonds": "O at 2.12, O at 2.18, O at 2.20, O at 2.21, H at 2.57 Å"}, {"atom": "H105", "spin": 0.14}, {"atom": "Y88", "spin": 0.11, "from_the_added_atom_angstrom": 2.4, "bonds": "O at 2.25, O at 2.25, O at 2.27, O at 2.30, H at 2.40, O at 2.64, O at 2.70 Å"}], "other_minima": [{"uncorrected_energy_over_this_in_hse06_ev": 0.17, "unpaired_electrons": 1}], "unpaired_electrons_tried_in_either_method": [1], "starts": {"HSE06": 2, "r²SCAN": 12}, "largest_force_ev_per_angstrom": 0.039, "relaxed_positions_of_atoms_that_moved_over_0.15_angstrom": {"O3": [4.28, 0.98, 8.97], "O14": [4.88, 3.69, 7.59], "O23": [4.94, -0.47, 11.26], "O58": [6.19, 4.06, 4.95], "Y75": [6.4, 9.07, 1.04], "Y88": [3.05, 2.39, 7.68], "H105": [3.95, 2.43, 5.45]}}, {"charge": "−1", "unpaired_electrons": 0, "carriers": "on or beside the defect", "lowest_of_the_charges_tried_at_fermi_levels": "above 4.56 eV", "formation_energy_in_hse06_ev": 10.35, "formation_energy_in_r2scan_ev": 9.84, "correction_included_in_hse06_ev": 0.13, "bonds_of_the_added_H": "Y at 2.09, Y at 2.13, Y at 2.25 Å", "other_minima": [{"uncorrected_energy_over_this_in_hse06_ev": 0.09, "unpaired_electrons": 2, "carriers": "some trapped elsewhere in the film"}, {"uncorrected_energy_over_this_in_hse06_ev": 0.24, "unpaired_electrons": 0}], "unpaired_electrons_tried_in_either_method": [0, 2], "starts": {"HSE06": 3, "r²SCAN": 19}, "largest_force_ev_per_angstrom": 0.019, "relaxed_positions_of_atoms_that_moved_over_0.15_angstrom": {"O3": [4.21, 0.9, 9.12], "O14": [4.89, 3.6, 7.73], "O23": [5.02, -0.54, 11.32], "Y71": [4.38, 2.03, 10.98], "Y75": [6.38, 9.09, 1.02], "Y80": [3.99, 4.8, 5.09], "Y88": [3.09, 2.26, 7.67], "H105": [4.62, 0.89, 6.76]}}]}